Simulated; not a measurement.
{"formula": "La2PtAu3Zn4", "space_group": "P-4m2", "property": "electric field gradients and quadrupole couplings", "method": {"name": "r²SCAN", "program": "dft", "known_error": "These runs use's own PAW data, which differ from the ground state's."}, "notes": ["The gradients are for atoms at rest. Vzz is the tensor's principal value of largest size. A coupling is the size of eQVzz/h, for the isotope's tabulated quadrupole moment Q (Stone, IAEA, INDC(NDS)-0833, 2021). A site's number counts its element's sites in the structure's order.", "Spin–orbit coupling is left out, which can move the gradients at and beside Pt and Au. In our tests it moved some heavy elements' by next to nothing, and Bi's in Bi₂Se₃ by over half.", "At La, Pt, Zn1, Zn2 and Zn3, a coarser mesh of k-points may change the gradient by up to a quarter, or by 0.04 × 10²¹ V/m² where it is small.", "We haven't compared a gradient at Pt with measurement, so the known error doesn't cover it."], "caution": "Some of these results are doubtful; see the notes after them.", "values": {"sites": {"La": {"Vzz_1e21_V_per_m2": 0.51, "asymmetry": 0.78, "isotope": "139La", "quadrupole_coupling_size_MHz": 2.55, "highest_NQR_line_MHz": 0.51}, "Pt": {"Vzz_1e21_V_per_m2": 18.3, "asymmetry": 0.0}, "Au1": {"Vzz_1e21_V_per_m2": 18.4, "asymmetry": 0.0, "Vzz_axis": "along c", "isotope": "197Au", "quadrupole_coupling_size_MHz": 243, "highest_NQR_line_MHz": 121}, "Au2": {"Vzz_1e21_V_per_m2": -1.4, "asymmetry": 0.0, "Vzz_axis": "along c (towards a neighbouring Zn)", "isotope": "197Au", "quadrupole_coupling_size_MHz": 18.5, "highest_NQR_line_MHz": 9.25}, "Zn1": {"Vzz_1e21_V_per_m2": 1.25, "asymmetry": 0.0, "isotope": "67Zn", "quadrupole_coupling_size_MHz": 3.68, "highest_NQR_line_MHz": 1.1}, "Zn2": {"Vzz_1e21_V_per_m2": 0.95, "asymmetry": 0.0, "isotope": "67Zn", "quadrupole_coupling_size_MHz": 2.82, "highest_NQR_line_MHz": 0.845}, "Zn3": {"Vzz_1e21_V_per_m2": 1.72, "asymmetry": 0.7, "isotope": "67Zn", "quadrupole_coupling_size_MHz": 5.06, "highest_NQR_line_MHz": 1.41}}}, "structure": {"cell": {"a": 4.535, "c": 9.922}, "sites": [["La", "2g", 0, 0.5, 0.2406], ["Pt", "1a", 0, 0, 0], ["Au", "1b", 0.5, 0.5, 0], ["Au", "2g", 0, 0.5, 0.6272], ["Zn", "1c", 0.5, 0.5, 0.5], ["Zn", "1d", 0, 0, 0.5], ["Zn", "2g", 0, 0.5, 0.8805]], "relaxed_in": "r²SCAN", "starting_structure": "a calculated one from the Alexandria database"}, "ground_state": {"method": "r²SCAN", "program": "dft", "energy_above_hull_meV_per_atom": 43, "magnetic_order": "none"}, "notes_on_the_results": {"notes": ["At Au2, a coarser mesh of k-points changes the gradient by 16%.", "By Löwdin's projections in the DFT code, Au1's d orbitals hold 9.70 electrons, and dxy + dx²−y² − (dxz + dyz)/2 − dz² is +0.02, with z along the axis of Vzz; Au2's d orbitals hold 9.72 electrons, and dxy + dx²−y² − (dxz + dyz)/2 − dz² is −0.02, with z along the axis of Vzz. These counts move charge from anions to cations, so they compare only between sites with like neighbours, and to about 0.03 electron. A positive imbalance makes Vzz more positive, but uneven p orbitals, which aren't counted, often outweigh it.", "The gradient at Pt is what is left of large parts that cancel.", "The gradient at Au1 and Au2 is less sure than the known error says. Those of linear gold(I) were 11 to 38% too small, and those of square-planar gold(III) up to 1.9 mm/s off, most of all where the measured one is near zero."]}, "run_times": {"this_property": ["r²SCAN single point with electric field gradients (10 atoms, 1,960 k-points): 5.7 min on 4 vCPUs (Intel Xeon).", "r²SCAN single point with electric field gradients on a coarser k-mesh as a check (10 atoms, 968 k-points): 1.9 min on 4 vCPUs (Intel Xeon).", "r²SCAN single point (10 atoms, 432 k-points): 49 s on 4 vCPUs (AMD EPYC).", "Together these used 33 vCPU-minutes."]}}